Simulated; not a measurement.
{"formula": "LaCo2Ga9", "space_group": "P6/mmm", "property": "Bader charges", "method": {"name": "r²SCAN, with Bader's analysis of the density", "program": "our DFT code", "known_error": "In our tests on over 100 crystals, our DFT code's and VASP's mean charges of an element differed by 0.01 e in the median, and by about 0.3 e at most, in perchlorates, where our DFT code's match a calculation with all the electrons."}, "notes": ["Sites are numbered by element in the order of the structure's list, and are given only where an element's atoms differ by 0.05 e or more.", "A Bader charge is not an oxidation state: in a salt it's usually smaller, and in an alloy it also counts how the atoms share the space.", "Our own script averages the atoms' charges, and gives any maximum of the density on a bond between two like atoms of a non-metal or metalloid to those atoms.", "Electrons between the atoms, as in an electride, count as an atom's unless the density has a maximum there.", "The remaining notes are on the crystal's structure and ground state.", "r²SCAN puts the magnetic metals Cr, Fe and Co too low in energy beside many of their compounds, so one that has been made can seem unstable, most of all where that element is among its competing phases."], "values": {"mean_charges_e": {"La": 1.45, "Co": -0.66, "Ga": -0.01}, "charges_of_unlike_sites_e": {"Ga1": 0.14, "Ga2": -0.09}, "mean_basin_volumes_Å3": {"La": 24.7, "Co": 13.2, "Ga": 16.8}}, "structure": {"cell": {"a": 7.781, "c": 3.858}, "sites": [["La", "1a", 0, 0, 0], ["Co", "2c", "1/3", "2/3", 0], ["Ga", "3f", 0.5, 0, 0], ["Ga", "6m", 0.2083, 0.4166, 0.5]], "relaxed_in": "r²SCAN", "starting_structure": "a calculated one from the Alexandria database"}, "ground_state": {"method": "r²SCAN", "program": "our DFT code", "energy_above_hull_meV_per_atom": 41, "magnetic_order": "none"}, "run_times": {"this_property": ["Our DFT code, r²SCAN single point with Bader charges (12 atoms, 637 k-points): 60 s on 4 vCPUs (AMD EPYC)."]}}